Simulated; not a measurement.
{"formula": "YPd", "space_group": "Cmcm", "property": "shifts of the vibrations at Γ with pressure", "method": {"name": "harmonic modes at Γ, from force constants by perturbation theory in r²SCAN, in cells with 2% less and more volume, with the shape and atoms relaxed", "program": "The DFT code, with our own scripts for the modes and their slopes", "known_error": "In our only test on a metal, Sb, the slope was nearly twice the measured one, while in 14 insulators without moments, half of 62 measured slopes, all under 10 cm⁻¹ per GPa, were met within 0.4."}, "notes": ["A Grüneisen parameter is −d ln ν/d ln V, and a slope is that times the frequency over the bulk modulus, both at zero pressure and 0 K.", "In our tests, two codes' Grüneisen parameters differed by up to 0.15 for lines above 170 cm⁻¹, and mostly by up to 0.4 for those from 90 to 150, and none under 90 was compared. For a line near 90 cm⁻¹ that pressure softens fast, they were −5.9 and −4.4.", "In our tests on 20 non-magnetic metals in r²SCAN, 1.5 times the k-points along each axis changed the highest line's Grüneisen parameter by 3% or less in 18, and by 10 and 14% in the other two.", "The k-points can move a metal's low modes far: in our tests a denser mesh raised one by half in one metal, and made a large imaginary one real in another."], "caution": "Some of these results are doubtful; see the notes after them.", "structure": {"cell": {"a": 3.726, "b": 10.484, "c": 4.568}, "sites": [["Y", "4c", 0, 0.1371, 0.25], ["Pd", "4c", 0, 0.4146, 0.25]], "relaxed_in": "r²SCAN", "starting_structure": "a calculated one from the Materials Project"}, "values": {"highest_mode_slope_cm-1_per_GPa": 3.8, "highest_mode_gruneisen_parameter": 2.0, "least_gruneisen_parameter_of_modes_from_50_cm-1": 0.8, "modes": [{"frequency_cm-1": 92, "symmetry": "B1g", "allowed_in": "Raman", "gruneisen_parameter": 0.8, "slope_cm-1_per_GPa": 0.9, "kinetic_energy_and_motion": "Pd 91%"}, {"frequency_cm-1": 112, "symmetry": "Ag", "allowed_in": "Raman", "gruneisen_parameter": 0.8, "slope_cm-1_per_GPa": 1.1, "kinetic_energy_and_motion": "Pd 83%, Y 17%"}, {"frequency_cm-1": 113, "symmetry": "B3g", "allowed_in": "Raman", "gruneisen_parameter": 0.8, "slope_cm-1_per_GPa": 1.1, "kinetic_energy_and_motion": "Pd 63%, Y 37%"}, {"frequency_cm-1": 124, "symmetry": "B1g", "allowed_in": "Raman", "gruneisen_parameter": 1.9, "slope_cm-1_per_GPa": 2.8, "kinetic_energy_and_motion": "Y 91%"}, {"frequency_cm-1": 124, "symmetry": "B1u", "allowed_in": "infrared", "gruneisen_parameter": 2.5, "slope_cm-1_per_GPa": 3.5, "kinetic_energy_and_motion": "Y 54%, Pd 46%"}, {"frequency_cm-1": 130, "symmetry": "B3u", "allowed_in": "infrared", "gruneisen_parameter": 2.1, "slope_cm-1_per_GPa": 3.1, "kinetic_energy_and_motion": "Y 54%, Pd 46%"}, {"frequency_cm-1": 132, "symmetry": "B2u", "allowed_in": "infrared", "gruneisen_parameter": 2.3, "slope_cm-1_per_GPa": 3.5, "kinetic_energy_and_motion": "Y 54%, Pd 46%"}, {"frequency_cm-1": 156, "symmetry": "B3g", "allowed_in": "Raman", "gruneisen_parameter": 2.3, "slope_cm-1_per_GPa": 4.1, "kinetic_energy_and_motion": "Y 63%, Pd 37%"}, {"frequency_cm-1": 169, "symmetry": "Ag", "allowed_in": "Raman", "gruneisen_parameter": 2.0, "slope_cm-1_per_GPa": 3.8, "kinetic_energy_and_motion": "Y 83%, Pd 17%"}], "bulk_modulus_GPa": 87, "percent_change_of_axes_for_1_percent_of_volume": {"a": 0.51, "b": 0.29, "c": 0.2}}, "ground_state": {"method": "r²SCAN", "program": "dft", "energy_above_hull_meV_per_atom": 0, "magnetic_order": "none"}, "notes_on_the_results": {"notes": ["If it's really a metal, free electrons largely hide the infrared lines.", "A separate calculation of its harmonic spectrum, by frozen waves, found no imaginary mode at its own wavevectors."]}, "run_times": {"this_property": ["r²SCAN relaxation in a fixed cell, 8 runs (4 atoms, 2,352 k-points): from 9 s (1 step) to 20 s (4 steps) on 16 vCPUs (AMD EPYC), summing to 1.8 min.", "r²SCAN DFPT Γ-point phonons with their ground state, 3 runs (4 atoms, 2,352 k-points): 3.8 to 5.8 min each on 16 vCPUs (AMD EPYC), summing to 15 min.", "Together these used 4.5 vCPU-hours."]}}